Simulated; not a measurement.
{"title": "A matched pair for the selective deposition of HfO₂: HfCl₄, with pyridine as the inhibitor, on Cu(111) and on AlN", "precursor": "HfCl₄ [hafnium tetrachloride]", "inhibitor": "pyridine", "co-reactant": "H₂O [water]", "series": ["Selective deposition: HfCl₄ [hafnium tetrachloride], after each inhibitor, on two surfaces. The first is bare Cu(111), and the second is AlN(0001), with NH₂ on three in four of the top Al atoms and NH₃ on the rest", "Selective deposition: HfCl₄ [hafnium tetrachloride], after pyridine, on two surfaces. The first is bare Cu(111), and the second is each member in turn"], "method": "Plane-wave PAW DFT, on periodic slabs. Learned potentials quenched any glass and proposed the poses and paths, and r²SCAN+rVV10 refined the lowest, so it gives the structures, bond lengths and charges. The other functionals' energies are single points on those structures, with hybrids only where the slab has a gap. A lower pose or path may exist, and only a few sorts of first reaction were searched. On a layer those were up to three sorts at what is left of the surface, and one attack on the inhibitor.", "known_errors": "Such calculations failed our test of whether they predict a measured selectivity. A kinetic rule, which we fixed beforehand, turned their energies into a call of growth on one surface, on the other, or with no selectivity. It was right for 22 of 50 published cases (44%), where always saying “no selectivity” is right for 25. Of the 25 selective cases it got 6 and had 3 backwards, and it called 9 of the other 25 selective. Where all the functionals agreed it was right for 19 of 38. On 24 further cases it got 11, as does that same guess. This tests the slabs, the energies and that rule together, and says nothing of any one energy's accuracy. The simpler comparisons of rates that are given here weren't tested themselves, and neither they nor the methods' agreement should be read as a forecast of whether or where a film grows. Each surface is one small, ideal patch, which is taken to stay as it is. A rate is that of the most reactive site that was found, however scarce, so a face with few such sites can seem as reactive as one with many. Steps, grain boundaries, dirt, later reactions, the precursor's decomposition in the gas and the growth of nuclei are left out, so a ratio of first steps' rates isn't a film's selectivity. This method's transition states missed our check against measurements: r²SCAN+rVV10 put 18 of 19, mostly of small molecules on silicon and metals, lower against the gas than experiments do, and was off by 0.38 eV on average (76% of their mean size, or 3.7 decades in a rate at 250 °C), and rev-vdW-DF2 by 0.30 eV (59%). A second check judged r²SCAN+rVV10's mean errors by pass marks that we fixed beforehand. Its measurements are mostly of small molecules, and its desorptions mostly of weakly bound ones, near 200 K. The 55 free-energy barriers to desorption from metals were 22% off, mostly too high, which passes, but is no better than guessing one value for all (rev-vdW-DF2 was 30% off, mostly too low, and misses). Without Au and Ag r²SCAN+rVV10's error is 32%, which would miss. The 31 on bare oxides and graphite were 18% off, which passes (rev-vdW-DF2 was 29% off, and misses). The 20 prefactors of desorption were 1.5 decades off, mostly too high, which only just passes, but is no better than guessing one value for all. The 16 free-energy barriers to a first reaction on metals were 26% off, mostly too low, which misses (rev-vdW-DF2 was 26% off, mostly too low, and misses). The 14 free-energy barriers to a layer's decomposition on metals were 51% off, mostly too high, which misses, and is no better than guessing one value for all (rev-vdW-DF2 was 50% off, and misses). The worst was four times too high, in a perfect layer that left its fragments no free site, and 3 more layers gave no value. The 10 chances that a precursor reacts at a collision were 4.2 decades off, too high in 8, which misses, and is no better than guessing one value for all (rev-vdW-DF2 was 4.0 decades off, too high in 8, and misses). About half of those references are our estimates from the dose that saturates a face, whereas the calculation is for its best site. The 12 chances that H₂ or CH₄ reacts at a collision with a metal were 1.6 decades off, too high in 12, which passes (rev-vdW-DF2 was 1.0 decades off, too high in 10, and passes). The 43 full layers' densities were 27% off, which misses. On metals the outcome was right for 42 of 43 molecules that react on heating, and 18 of 27 that leave whole, which misses. Another 5 of its slowest cases hadn't ended. No rate was checked for a precursor of Mo, Ru or Hf, on a native oxide, or for any precursor on a layer.", "definitions": "Energies are electronic ones, in eV, with no zero-point term. A binding energy, a top and a reaction energy count from the surface and the molecule apart, and are negative where they lie lower. A reaction's top is its highest saddle, or what stands in for one, and its products may lie higher still. Its barrier is that top above the whole molecule's bound state, as it's given. No barrier was searched between that state and the gas or a path's start, so the desorption barrier is taken as the binding's size. A reaction's values are those of the site where its path was followed, and its product may lie lower at another. A table of the fastest reaction's rates takes each method's own fastest at each temperature. But on a layer each reaction's way in from the gas was followed too, and gives the top where it's the harder step. A layer's loss counts from the intact layer, with any co-reactant apart. It's that of one of the better-held molecules, so a weaker one may go sooner, and the last ones later. A method that has no value for it is given r²SCAN+rVV10's in the fates. Those and the uptakes are a freshly dosed layer's, before any co-reactant. A star marks what is bound to the surface, and ·H a molecule or ligand that has taken up a hydrogen.", "rates": {"about": "Rates are by transition-state theory, from each named method's energies on r²SCAN+rVV10's structures, with a value for each temperature. The spread is the range of the methods' logarithms. rev-vdW-DF2 and optB88-vdW are close kin, so their agreement shows little. Gases are ideal, with their translation, rigid rotation, symmetry number and spin. Calculated vibrations are r²SCAN+rVV10's harmonic ones, of the whole molecule and of the surface's light atoms that it engages. A small imaginary one counts as real, and any under 50 cm⁻¹ is raised to that. Vibrations from the clean face are r²SCAN+rVV10's harmonic ones for the same sort of state without the inhibitor, so they leave out any entropy that crowding takes. Estimated vibrations come from a rule of ours, which turns a gas's rigid motions into soft vibrations and is fitted to calculated ones, so their prefactors are only typical ones. On 919 calculated states, most of them outside that fit, it misses the free energy's thermal part by 12% on average (about 13-fold in a rate at 280 °C), and by far more with bulky ligands, so it's shifted to match a like calculated state where there is one. Every site is taken to cover 0.2 nm², to match the calculated one, to ignore its neighbours and to trap each molecule that strikes it while it's empty. Desorption follows from that by detailed balance. “At once” marks a constant over kT/h, about 10¹³ s⁻¹, where this theory fails and no spread is given. A reaction's rate is how fast an unreacted site is converted for good, if that were its only reaction. A product can fall back until its by-product leaves, or until a further step uses it up, which is assumed to take a second. Only the time that a site spends unreacted is counted, so a rate can exceed that step's. A layer's group that leaves as a molecule counts as lost only once it's in the gas. An H atom that splits off an arriving molecule on a metal is assumed not to return. The rate includes the wait for a molecule, so it can't exceed the collisions, and methods that all reach that limit may still differ on the barrier. Tunnelling, other conformers and a weakly bound molecule's free gliding are left out, so the spread isn't the whole error. These are single steps on an ideal face, and not rates of growth.", "celsius": [150, 250, 350], "pressures_Pa": {"precursor": 10, "inhibitor": 100, "co-reactant": 100}}, "surfaces": {"Cu(111)": {"is": "bare Cu(111)", "work_function_eV": {"r²SCAN+rVV10": 4.93}}, "AlN": {"is": "AlN(0001), with NH₂ on three in four of the top Al atoms and NH₃ on the rest", "note": "The slab is undoped, so the field of the crystal's spontaneous polarisation isn't screened by carriers. Its lowest empty level lies at its back, which narrows its gap and can take an adsorbate's electron.", "slab's_band_edges_from_the_vacuum_eV": {"r²SCAN+rVV10": {"highest_filled": -5.23, "lowest_empty": -2.35}, "HSE06-D3(BJ)": {"highest_filled": -5.87, "lowest_empty": -2.41}}}}, "precursor_on_the_clean_surfaces": {"Cu(111)": {"cell": "0.88 nm², 64 atoms before the gas, 4×4 k-points and 510 eV", "whole_molecule": {"held_by": "4 bonds between its Hf and the face's Cu and 3 bonds between its Cl and the face's Cu", "shortest_distances_Å": {"its Hf to the face's Cu": 2.51, "its Cl to the face's Cu": 2.43}, "its_most_stretched_bond": "Hf–Cl, by 8%", "bader_charge_of_the_bound_molecule_e": -0.3, "binding_energy_eV": {"r²SCAN+rVV10": -1.24, "rev-vdW-DF2": -0.72, "optB88-vdW": -0.78, "spread": "0.52 eV (42%)"}, "vibrations": "calculated", "desorption": {"log10_prefactor_per_second_at_250_C": 16.5, "log10_rate_constant_per_second": {"r²SCAN+rVV10": [3.0, 5.6, 7.4], "rev-vdW-DF2": [9.2, 10.6, 11.6], "optB88-vdW": [8.5, 10.1, 11.1], "spread": [5.0, 4.2]}}}, "fastest_reaction_by_r²SCAN+rVV10_at_250_C": {"equation": "HfCl₄ → HfCl₃* + Cl*", "doubts": ["Some of these results are doubtful; see the notes after them."], "sort": "scission of its Hf–Cl bond", "lengths_at_its_top_Å": {"Hf–Cl, parting": 2.95}, "bader_charge_of_the_gas's_atoms_at_its_end_e": -0.21, "reaction_energy_eV": {"r²SCAN+rVV10": -1.19, "rev-vdW-DF2": -0.71, "optB88-vdW": -0.77, "spread": "0.48 eV (40%)"}, "vibrations": "calculated", "log10_prefactor_per_second_at_250_C": 12.8, "notes_on_the_results": {"doubts": ["By r²SCAN+rVV10 at 250 °C its product mostly falls back, so its rate rests on the assumed further step, and would be higher if that is quicker, as when its parts move apart on the metal or one of them desorbs."]}}}, "AlN": {"cell": "1.00 nm², 144 atoms before the gas, 1×1 k-points and 510 eV", "whole_molecule": {"held_by": "3 bonds between its Hf and the face's N and 9 hydrogen bonds between its Cl and the face's H", "shortest_distances_Å": {"its Hf to the face's N": 2.24, "its Cl to the face's H": 2.11}, "its_most_stretched_bond": "Hf–Cl, by 10%", "bader_charge_of_the_bound_molecule_e": -0.23, "binding_energy_eV": {"r²SCAN+rVV10": -1.7, "rev-vdW-DF2": -1.34, "optB88-vdW": -1.54, "HSE06-D3(BJ)": -1.99, "ωB97M-V": -1.92, "spread": "0.65 eV (38%)"}, "vibrations": "calculated"}, "fastest_reaction_by_r²SCAN+rVV10_at_250_C": {"equation": "N–H* + HfCl₄ → N–HfCl₃* + HCl", "sort": "exchange of its Cl with the face's N–H", "lengths_at_its_top_Å": {"N–H, parting": 1.54, "Hf–Cl, parting": 3.63, "Hf–N, forming": 2.3}, "reaction_energy_with_the_by_product_in_the_gas_eV": {"r²SCAN+rVV10": -0.8, "rev-vdW-DF2": -0.55, "optB88-vdW": -0.7, "HSE06-D3(BJ)": -1.09, "ωB97M-V": -1.03, "spread": "0.54 eV (68%)"}, "desorption_barrier_of_the_by_product_eV": {"r²SCAN+rVV10": 0.44, "rev-vdW-DF2": 0.42, "optB88-vdW": 0.47, "HSE06-D3(BJ)": 0.46, "ωB97M-V": 0.4, "spread": "0.07 eV (16%)"}, "vibrations": "calculated", "log10_prefactor_per_second_at_250_C": 13.4}}}, "inhibitor_on_the_clean_surfaces": {"Cu(111)": {"cell": "0.88 nm², 64 atoms before the gas, 4×4 k-points and 510 eV", "whole_molecule": {"held_by": "1 bond between its N and the face's Cu", "shortest_distances_Å": {"its N to the face's Cu": 2.07}, "bader_charge_of_the_bound_molecule_e": 0.04, "binding_energy_eV": {"r²SCAN+rVV10": -0.98, "rev-vdW-DF2": -0.78, "optB88-vdW": -0.84, "spread": "0.20 eV (20%)"}, "vibrations": "calculated", "desorption": {"log10_prefactor_per_second_at_250_C": 16.4, "log10_rate_constant_per_second": {"r²SCAN+rVV10": [6.1, 8.1], "rev-vdW-DF2": [8.5, 10.0, 11.0], "optB88-vdW": [7.7, 10.5]}}}, "fastest_reaction_by_r²SCAN+rVV10_at_250_C": {"equation": "pyridine → C₅H₄N* + H*, by C–H scission", "doubts": ["Some of these results are doubtful; see the notes after them."], "sort": "scission of one of its C–H bonds", "lengths_at_its_top_Å": {"C–H, parting": 1.57}, "bader_charge_of_the_gas's_atoms_at_its_end_e": -0.69, "reaction_energy_eV": {"r²SCAN+rVV10": -0.76, "rev-vdW-DF2": -0.35, "optB88-vdW": -0.32, "spread": "0.44 eV (58%)"}, "vibrations": "calculated", "log10_prefactor_per_second_at_250_C": 12.6, "notes_on_the_results": {"doubts": ["By r²SCAN+rVV10 at 250 °C its H could return within a second, so its rate holds only if that H is carried off."]}}}, "AlN": {"cell": "1.00 nm², 144 atoms before the gas, 1×1 k-points and 510 eV", "whole_molecule": {"held_by": "no bond or hydrogen bond, going by distances", "shortest_distances_Å": {"its N to the face's H": 2.64}, "bader_charge_of_the_bound_molecule_e": 0.01, "binding_energy_eV": {"r²SCAN+rVV10": -0.53, "rev-vdW-DF2": -0.44, "optB88-vdW": -0.6, "HSE06-D3(BJ)": -0.52, "ωB97M-V": -0.6, "spread": "0.16 eV (30%)"}, "vibrations": "calculated", "desorption": {"log10_prefactor_per_second_at_250_C": 15.8, "log10_rate_constant_per_second": {"r²SCAN+rVV10": [10.8, 11.8, 12.4], "rev-vdW-DF2": [11.8, 12.6, 13.1], "optB88-vdW": [10.0, 11.1, 11.9], "HSE06-D3(BJ)": [10.9, 11.9, 12.5], "ωB97M-V": [9.9, 11.1, 11.8], "spread": [1.9, 1.5, 1.3]}}}, "reactions": "None was found, of the sorts that are searched."}}, "inhibitor_layers": {"Cu(111)": {"form": "a layer of C₅H₄N from pyridine, held by N–Cu and C–Cu bonds (pyridine → C₅H₄N* + ½ H₂)", "molecules_in_the_cell": 7, "molecules_per_nm2": 4.7, "height_Å": 5.3, "bonds_to_the_face": {"C–Cu": {"for_each_molecule": 1.7, "mean_Å": 2.06}, "N–Cu": {"for_each_molecule": 1.0, "mean_Å": 2.0}}, "share_of_the_face_hidden_from_above": 0.95, "widest_opening_from_above_Å": 1.0, "widest_opening_with_one_missing_Å": 2.7, "energy_of_adding_the_first_eV": {"r²SCAN+rVV10": -0.44, "rev-vdW-DF2": -0.2, "optB88-vdW": -0.22, "spread": "0.24 eV (55%)"}, "loss_by_H₂O": {"equation": "C₅H₄N* + H₂O → pyridine + OH*", "doubts": ["Some of these results are doubtful; see the notes after them."], "reaction_energy_with_the_by_product_in_the_gas_eV": {"r²SCAN+rVV10": 0.17, "rev-vdW-DF2": 0.15, "optB88-vdW": 0.19, "spread": "0.04 eV (24%)"}, "vibrations": "calculated", "log10_rate_per_molecule_per_second": {"r²SCAN+rVV10": [-5.6, -4.2, -3.2], "rev-vdW-DF2": [-6.6, -5.0, -3.9], "optB88-vdW": [-5.8, -4.3, -3.3], "spread": [1.0, 0.8, 0.7]}, "notes_on_the_results": {"doubts": ["A stretch of its way has no located saddle, and a higher one may lie there."]}}, "notes_on_the_results": {"doubts": ["At 200 °C, with the inhibitor at 100 Pa and what it gives off at 0.1 Pa, this layer's free energy is about 0.8 eV a cell above that of a layer of 2 molecules, by r²SCAN+rVV10 and a lone molecule's thermal terms. So it would fill only with more of the inhibitor, or less of that gas."]}}, "AlN": {"no_layer": "No layer was built, since by r²SCAN+rVV10 the whole molecule leaves within a second even at 100 °C, and no reaction that was found would leave a lasting product within an hour at 1 kPa and up to 400 °C."}}, "precursor_on_a_full_layer": {"Cu(111)": {"note": "These take the layer as given, though r²SCAN+rVV10 doesn't show it to stay at 350 °C.", "cell": "1.48 nm², with 178 atoms in the slab and its layer, 2×2 k-points and a cutoff of 510 eV", "not_searched": ["The products of an attack at the N that anchors the inhibitor, with a ligand going to the face's Cu didn't keep their bonds as DFT relaxed them."], "whole_molecule": {"held_by": "no bond or hydrogen bond, going by distances", "shortest_distances_Å": {"its Hf to an inhibitor's H": 3.07}, "height_of_its_Hf_above_the_undisturbed_layer's_highest_heavy_atom_Å": 3.6, "bader_charge_of_the_bound_molecule_e": -0.15, "binding_energy_eV": {"r²SCAN+rVV10": -0.38, "rev-vdW-DF2": -0.34, "optB88-vdW": -0.5, "spread": "0.16 eV (42%)"}, "vibrations": "estimated", "desorption": {"log10_rate_constant_per_second": {"r²SCAN+rVV10": ["at once", "at once", "at once"], "rev-vdW-DF2": ["at once", "at once", "at once"], "optB88-vdW": [11.9, 12.8, "at once"]}}}, "fastest_reaction_by_r²SCAN+rVV10_at_250_C": {"equation": "HfCl₄ → HfCl₃* + Cl*", "doubts": ["Some of these results are doubtful; see the notes after them."], "sort": "scission of its Hf–Cl bond", "lengths_at_its_top_Å": {"Hf–Cl, parting": 3.4}, "reaction_energy_eV": {"r²SCAN+rVV10": 0.29, "rev-vdW-DF2": 0.66, "optB88-vdW": 0.53, "spread": "0.37 eV (128%)"}, "vibrations": "from the clean face and estimated", "log10_prefactor_per_second_at_250_C": 12.7, "notes_on_the_results": {"doubts": ["By r²SCAN+rVV10 at 250 °C its product mostly falls back, so its rate rests on the assumed further step, and would be higher if that is quicker.", "The search moved inhibitors by up to 2.0 Å across the face, and the energies include that. No barrier to those moves was calculated, so the layer may block more than this shows."]}}}}, "precursor_on_a_layer_with_one_molecule_missing": {"Cu(111)": {"note": "These take the layer as given, though r²SCAN+rVV10 doesn't show it to stay at 350 °C.", "cell": "1.48 nm², with 168 atoms in the slab and its layer, 2×2 k-points and a cutoff of 510 eV", "doubts": ["Some of these results are doubtful; see the notes after them."], "whole_molecule": {"held_by": "bonding of its Hf to an inhibitor's C", "shortest_distances_Å": {"its Hf to an inhibitor's C": 2.66}, "height_of_its_Hf_above_the_undisturbed_layer's_highest_heavy_atom_Å": 1.2, "bader_charge_of_the_bound_molecule_e": -0.14, "binding_energy_eV": {"r²SCAN+rVV10": -0.73, "rev-vdW-DF2": -0.6, "optB88-vdW": -0.83, "spread": "0.23 eV (32%)"}, "vibrations": "estimated", "desorption": {"log10_prefactor_per_second_at_250_C": 16.8, "log10_rate_constant_per_second": {"r²SCAN+rVV10": [8.9, 10.4, 11.5], "rev-vdW-DF2": [10.4, 11.6, 12.4], "optB88-vdW": [7.7, 10.6]}}}, "notes_on_the_results": {"doubts": ["The whole precursor also has a lower state between the inhibitors. In r²SCAN+rVV10 it lies at -1.30 eV from the gas, and a held structure on that way in at -0.63. The rates don't wait in it, and so may be too high where it's cool."]}}}, "comparison": {"about": "These are calculated steps on ideal slabs, and no forecast of whether or where a film grows, even where the methods agree. A rule that we built on such steps called 22 of 50 published cases of selective deposition rightly (44%), where always saying “no selectivity” gets 25. What follows comes from the same states as the rates above. The precursor's uptake is how often an empty site gains it for at least a second. Where the bound molecule stays that long, every collision is assumed to count, less any that a calculated saddle before that state turns back. Otherwise it's the collisions times the chance of its likeliest reaction that leaves its central atom there. It has a range where a product can fall back or carry that atom off, or where the whole molecule, if it ignored its neighbours, would fill most sites but leaves within a second, as the further step that uses that state up takes a second or no time. Where r²SCAN+rVV10 has a by-product leave within that second, its calculated exit is the further step, and gives no range. By our own criterion the inhibitor stays where a lone molecule takes the layer's form within 100 s at 100 Pa, and then can't return to the gas within a second. A form that loses an H to a metal, or an acidic one to a bare metallic nitride's N or a metal's adsorbed O (whose hop to the metal is assumed), stays instead unless it's over 0.2 eV uphill in free energy, with that H adsorbed or gone as H₂ at 0.1 Pa, and always where we lack the H's energy. The layer is then taken to be complete, unless heat removes one of its molecules, or takes one over the top of a scission on a metal (other than a β hydrogen's), within a second, which may only thin it, and the precursor then has no rate. Nor has it where a form that wouldn't last crosses such a top, or loses one of two fragments other than H, sooner than it returns to the gas. Otherwise, where no form stays the surface is taken to be clean, though a few molecules may still break there, and where only another form does, whose layer wasn't calculated, the precursor has no rate. A layer is full by our own cut-off on what a further molecule gains, and a missing molecule's site is as it was before the inhibitor came. Further bonds, cross-links and reactions of a molecule's leftover ligands are left out, and only a few sorts of loss were searched. A form that has given off a by-product is assumed not to return, though on a hydroxylated oxide it might, by taking a neighbouring OH's proton.", "the_inhibitor's_fate": {"Cu(111)": {"note": "These leave out its decomposition, which has no calculated rate.", "r²SCAN+rVV10": ["stays but may not fill its layer", "stays only if its by-product can't return", "doesn't stay"], "rev-vdW-DF2": ["doesn't stay", "doesn't stay", "doesn't stay"], "optB88-vdW": ["doesn't stay", "doesn't stay", "doesn't stay"]}, "AlN": {"r²SCAN+rVV10": ["doesn't stay", "doesn't stay", "doesn't stay"], "rev-vdW-DF2": ["doesn't stay", "doesn't stay", "doesn't stay"], "optB88-vdW": ["doesn't stay", "doesn't stay", "doesn't stay"], "HSE06-D3(BJ)": ["doesn't stay", "doesn't stay", "doesn't stay"], "ωB97M-V": ["doesn't stay", "doesn't stay", "doesn't stay"]}}, "log10_of_the_precursor's_uptake_on_Cu(111)_over_that_on_AlN": {"without the inhibitor": {"r²SCAN+rVV10": ["-3.0 to 0.0", "-5.5 to 0.0", "-7.0 to 0.2"], "rev-vdW-DF2": ["-8.0 to 0.8", "-8.6 to 1.6", "-8.9 to 2.1"], "optB88-vdW": ["-8.0 to 0.0", "-9.3 to 0.3", "-9.6 to 0.9"], "spread": [5.0, 2.6]}}, "at_250_C": {"the inhibitor": "By r²SCAN+rVV10, on Cu(111) the inhibitor stays only if its by-product can't return, and on AlN it doesn't stay. On Cu(111) the layer's form lasts only if the H that it loses is carried off. On Cu(111) the full layer's free energy is about 1.2 eV a cell above that of the clean face, with its by-product at 0.1 Pa, so it may not fill. On Cu(111) no rate is given for the layer's loss by heat. By rev-vdW-DF2 and optB88-vdW, on Cu(111) it doesn't stay.", "without the inhibitor": "By r²SCAN+rVV10, on Cu(111) the precursor is taken up by reacting (HfCl₄ → HfCl₃* + Cl*), at about 10^-1 s⁻¹, or at about 10^4 s⁻¹ if that product, which can fall back, is used up at once. On AlN the precursor is taken up by reacting (N–H* + HfCl₄ → N–HfCl₃* + HCl), at about 10^4 s⁻¹. Its calculated uptake is left undecided between the two by all 3 methods."}}}